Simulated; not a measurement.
{"formula": "Tl2CeAg2Te4", "space_group": "C2/m", "property": "refractive index and optical absorption", "method": {"name": "r²SCAN+rVV10 by independent particles, moved to HSE06's gap, without excitons, local fields, phonons or spin–orbit coupling", "program": "dft", "known_error": "In our tests on 54 crystals with direct gaps over 1.2 eV, it missed the refractive index measured below the gap by 3% on average, while Abbe numbers were about a quarter too high, and absorption near the edge was often only half the measured."}, "notes": ["The onsets share the error of HSE06's gap. In our three tests on gaps that end in an empty f level, HSE06 without spin–orbit coupling lay 0 to 1.1 eV above the measured optical gap.", "Coordinates of k are in the reciprocal axes of the conventional cell.", "The remaining notes are on the crystal's structure and ground state.", "r²SCAN leaves the 4f electron of trivalent Ce at the Fermi level, which can make an insulator a metal. A partly filled 4f shell has several states in r²SCAN, and a calculation can end in one that is up to 0.1 eV per atom above the lowest.", "The ground state's two gaps alone don't show whether spin–orbit coupling has inverted the bands.", "r²SCAN+rVV10 puts Cu's and Ag's filled d levels too high, so such a compound's gap is typically 0.6 to 1.1 eV too narrow, and can close."], "caution": "Some of these results are doubtful; see the notes after them.", "values": {"refractive_index_at_long_wavelengths": 3.42, "electronic_permittivity": 11.7, "refractive_index_at_589_nm": 3.6, "refractive_index_at_589_nm_by_polarisation": {"nearly perpendicular to the ab plane": 3.76, "along b": 3.56, "at 5° from a": 3.55}, "birefringence_at_long_wavelengths": 0.238, "birefringence_at_589_nm": 0.209, "abbe_number": null, "onset_of_direct_absorption_at_1_per_μm_eV": 1.19, "onset_above_band_gap_eV": 0.48, "onset_of_direct_absorption_at_10_per_μm_eV": 1.61, "direct_absorption_at_589_nm_per_μm": 29, "efficiency_of_an_ideal_solar_cell_0.5_μm_thick_by_direct_absorption_percent": 15.4}, "structure": {"cell": {"a": 15.523, "b": 4.468, "c": 9.984, "beta": 128.14}, "sites": [["Tl", "4i", 0.3704, 0, 0.3001], ["Ag", "4i", 0.31, 0, 0.6252], ["Ce", "2a", 0, 0, 0], ["Te", "4i", 0.0743, 0, 0.3677], ["Te", "4i", 0.3383, 0, 0.9319]], "relaxed_in": "r²SCAN+rVV10", "starting_structure": "a calculated one, made by putting other elements into a structure from the Materials Project or the Crystallography Open Database and relaxing it with the learned potential PET-OMat"}, "ground_state": {"method": "r²SCAN+rVV10", "program": "dft", "energy_above_hull_meV_per_atom": 2, "magnetic_order": "none"}, "notes_on_the_results": {"notes": ["Every transition is moved up by 0.78 eV, which makes the least direct gap 1.06 eV, as in HSE06. The band gap in HSE06 is 0.70 eV, and without phonons nothing is absorbed between the two.", "The transition across r²SCAN+rVV10's least direct gap, at the zone-boundary point k = (1, 0, −0.5), is forbidden or nearly so: its Kane energy 2|p|²/m is under 0.01 eV. The first transition at that point whose mean Kane energy is 1 eV or more lies 1.70 eV higher.", "Some polarisation reaches 1 per μm at 1.13 eV, and at 1.39 eV all of them do, a spread of 0.26 eV. The first polarisation lies along b and the last at 10° from a, 90° apart.", "Up to 8 eV, the mean ε₂, smoothed by 0.1 eV, has peaks of 9.9 at 2.0 eV and 18 at 3.9 eV.", "Light of 589 nm lies above the direct gap, so the index there is the real part of a complex one, which we haven't tested and which can change fast with the wavelength. The mean index doesn't rise from 656 nm to 486, where it is 4.08 and 3.18, so it has no Abbe number.", "Sunlight (AM1.5G) offers 60.4 mA/cm² above the band gap of 0.70 eV, of which a film 500 nm thick on a mirror, with no reflection at its front, absorbs 40.1 by direct transitions. With only the radiative loss of a perfect absorber with that gap, a film's efficiency would be 15.4%. With so indirect a gap a real film also absorbs with a phonon's help, as silicon does, and could be far more efficient. That is as uncertain as the absorption near the edge.", "The shift exceeds the gap that it corrects, so the strength of the absorption near the edge is uncertain. If p, d or f levels of Tl and Te form a band edge, spin–orbit coupling mixes them, which can brighten a weak or forbidden transition, though not one that parity forbids, and can shrink the spread between polarisations. r²SCAN+rVV10 misplaces the f levels of Ce, so the transitions from or to them are unreliable.", "Spin–orbit coupling, which is left out, narrows the least direct gap by 0.18 eV, and may move the onsets by as much.", "The remaining notes are on the crystal's structure and ground state.", "Its Ce comes out tetravalent, with no moment, which is doubtful in a compound without N, O, F or Cl: in our tests Ce was trivalent in all 30 such compounds that had a gap and a measured structure, though most of their formulas ask for that. So the real crystal, if it exists, may have moments on Ce, and then a narrower gap or none, whatever the method's usual error."]}, "run_times": {"this_property": ["HSE06 single point with band energies (9 atoms, 72 k-points, bands at 4 k-points): 3.2 min on 16 vCPUs (AMD EPYC).", "HSE06 single point (9 atoms, 72 k-points): 2.1 min on 16 vCPUs (AMD EPYC).", "r²SCAN+rVV10 single point with independent-particle optics (9 atoms, 135 k-points, 131 bands, k·p interpolation between the k-points): 2.0 min on 4 vCPUs (Intel Xeon).", "r²SCAN+rVV10 single point with independent-particle optics (9 atoms, 135 k-points, 1 k-point for the optics, 25 empty bands): 93 s on 4 vCPUs (Intel Xeon).", "Together these used 99 vCPU-minutes."]}}